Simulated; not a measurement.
{"formula": "MgCdO2", "space_group": "R-3m", "property": "point defect", "of": {"defect": "Cd vacancy"}, "method": {"name": "r²SCAN supercell at one k-point, searched from several starting structures in PBEsol, corrected for its size, and set against HSE06's band edges", "program": "VASP 6.6.1, with our DFT code for the band edges and the permittivity, and pydefect 0.10.1 for the correction", "known_error": "This sort of defect wasn't checked systematically, but donors' levels deeper than 0.1 eV were 0.4 eV from measured ones on average, and anion vacancies' 0.6 eV, and localised holes were up to 0.8 eV too deep; formation energies were 0.5 eV off for Schottky and Frenkel pairs, nearly all in halides, and a like calculation of neutral oxygen vacancies was 0.8 eV off."}, "notes": ["Charges from +4 to −2 were calculated, in a supercell of 72 atoms whose images lie 9.5 Å apart. There, at one mean-value k-point, away from Γ, VASP relaxed 35 defect structures with PBEsol, and then, with r²SCAN, the best at each charge that the defect held. A relaxation stops, often at its first step in the second functional, once it is predicted to gain under 4 meV more in the first or 8 meV in the second, and that gain is counted. One that runs out of steps may have up to 50 meV left. The size correction (after Kumagai and Oba) uses a static permittivity of 13.5 to 14.9 by axis.", "At a charge of 0 or above, the vacancy's holes can bond the anions around it in many ways. So further starting structures brought those anions together, or moved one towards the empty site. The most promising new structures, if any, were also relaxed in r²SCAN, and count where it finds them clearly lower. A still lower one isn't ruled out.", "The remaining notes are on the crystal's structure and ground state.", "The gap of an oxide of Zn, Cd, In or tetravalent Sn in r²SCAN is often half the real one."], "caution": "Some of these results are doubtful; see the notes after them.", "values": {"host_band_gap_eV": 2.93, "stable_charges": [2, -1, -2], "transition_levels": [{"charges": "+2/-1", "above_valence_band_eV": null, "below_conduction_band_eV": null}, {"charges": "-1/-2", "above_valence_band_eV": 0.96, "below_conduction_band_eV": 1.97, "kind": "hole localised at the defect"}], "formation_energy_with_fermi_level_at_valence_band_top_eV": {"+2": 2.55, "+1": 3.73, "0": 3.96, "-1": 4.12, "-2": 5.08}, "formation_energy_with_fermi_level_in_mid_gap_eV": 2.15, "growth_for_these_energies": {"favours_the_defect": "most", "chemical_potentials_from_elements_at_0_K_eV": {"Cd": -1.41}, "in_equilibrium_with": ["the phases into which the crystal would decompose, in its place", "O₂ gas at 1000 K and 1 bar", "solid CdO from the Materials Project"]}, "opposite_growth": {"chemical_potentials_from_elements_at_0_K_eV": {"Cd": 0.0}, "in_equilibrium_with": ["the phases into which the crystal would decompose, in its place", "elemental Cd"], "adds_to_formation_energy_eV": 1.41}, "unpaired_electrons": {"+2": 0, "-1": 1, "-2": 0}}, "structure": {"cell": {"a": 3.139, "c": 15.717}, "sites": [["Mg", "3a", 0, 0, 0], ["Cd", "3b", 0, 0, 0.5], ["O", "6c", 0, 0, 0.2604]], "relaxed_in": "r²SCAN", "starting_structure": "a calculated one from the Open Quantum Materials Database"}, "ground_state": {"method": "r²SCAN", "program": "our DFT code", "energy_above_hull_meV_per_atom": 59, "magnetic_order": "none"}, "notes_on_the_results": {"notes": ["Aligned by the mean electrostatic potential, HSE06's valence-band top lies 0.76 eV below r²SCAN's, and its conduction-band bottom 0.13 eV above r²SCAN's, whose gap is 2.04 eV with the supercell's settings. Unless it is said below, a deep level stays put while those edges move, so its depth changes by that edge's shift.", "The level (+2/−1) isn't settled, since if the localised hole comes out too deep, it comes out too near the valence band. The crossing (+2/−2) doesn't depend on that, and lies 0.63 eV above the valence-band top. At the level (−1/−2) the hole is localised on a single O (one with 2 Cd and 3 Mg neighbours). Its energy is taken from the orbital that it empties, in the distorted cell with that orbital filled, since r²SCAN would spread it out, and moves with the valence-band top from r²SCAN to HSE06. In our tests holes that spread this far over their neighbours came out 0.2 to 0.3 eV too deep in a cell of the usual size.", "At a charge of −2, its 6 nearest O (at first 2.34 Å away) move about 0.1 Å outwards. At a charge of +2, one O atom nearby moves 1.8 Å towards the site, and then has 2 O at 1.48 Å. At a charge of −1 the defect has the localised hole. 50% of its orbital is on one O, with 15% in all on two more O nearby. The first O's 3 bonds to Mg, of 2.04 to 2.10 Å, lengthen by between 0.04 and 0.08 Å, and its 2 bonds to Cd, of 2.28 Å, lengthen by 0.10 Å.", "At a charge of 0 it or the atoms near it can rearrange, but the best such structure that was found misses being stable by 0.36 eV where it comes nearest: its 6 nearest O (at first 2.34 Å away) move by up to 0.2 Å outwards and 0.7 Å inwards, and two O have formed a bond of 1.56 Å.", "These energies put the crystal 59 meV per atom above its competing phases of other formulas, so it is taken as level with them, which narrows the chemical potentials' range or fixes them.", "The following capture's numbers are only for information, and aren't settled, since the carrier is loosely trapped, and in GaN such a one's emission came out 0.8 eV too low. At a charge of −1 the defect can capture an electron from the conduction-band bottom, which frees 1.97 eV. The atoms then move, by 1.4 amu^½ Å in mass-weighted distance, and give 0.69 eV to phonons, so the emission peaks at 1.29 eV. Of that relaxation, 0.35 eV is the correction for the cell's size, mostly for the ions' polarisation beyond it. The motion and its forces are only those within the cell. By the forces that set off that motion, the phonons' mean energy is 55 meV, and so the Huang–Rhys factor is 12. That makes the band 0.46 eV wide at half its height in the cold, and 0.52 eV at 300 K. The two states' parabolas cross 0.60 eV up, which is the classical barrier to capture without light. Any error in HSE06's gap passes into these energies.", "Whether the perfect crystal traps a hole as deeply isn't known.", "These numbers aren't settled, and are only for information. Counted from the valence-band top, the runs put the level (+2/−1) at 0.53 eV.", "O₂ is taken as no richer than at 1000 K and 1 bar, and all else is at 0 K. With the Fermi level less than 0.39 eV below the conduction-band bottom its energy is below zero, so it would form until it had pushed the Fermi level back. No growth is in equilibrium with so unstable a crystal. Its own atoms' chemical potentials are on average 0.06 eV higher than those that are used, and one element's may be many times that, which would shift the formation energies, but not the levels.", "Only the nearest neighbours are listed, so longer bonds may be left out. HSE06 often makes so wide a gap too narrow, by a few tenths of an eV or, in the widest, by over 2 eV, so levels may lie further from one edge or both than is given, and one just inside the true gap may be missed. The edges' error also passes into the formation energies of charged states, and of those with a shallow or localised carrier."]}, "run_times": {"this_property": ["Our DFT code, r²SCAN single point (4 atoms, 256 k-points): 2 s on 4 vCPUs (Intel Xeon 6975P-C).", "Our DFT code, HSE06 single point with band energies (4 atoms, 256 k-points, bands at 2 k-points): 16 s on 16 vCPUs (AMD EPYC).", "Our DFT code, r²SCAN single point with band energies (4 atoms, 500 k-points, bands at 4 k-points): 9 s on 4 vCPUs (Intel Xeon Platinum 8124M).", "Our DFT code, r²SCAN DFPT Γ-point phonons, permittivity and Born charges with their ground state (4 atoms, 432 k-points, further k-points of its own for the field's response): 20 s on 4 vCPUs (Intel Xeon 6975P-C).", "pydefect, finite-size charge corrections, 36 runs: 1 to 6 s each on 4 vCPUs, summing to 75 s.", "Its runs, timed or not, include those on the perfect crystal, and any on an element, but not those behind its hull of competing phases."]}}